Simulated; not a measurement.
{"formula": "Mg4HfPd5", "space_group": "P4/mmm", "property": "relaxed structure and formation energy", "method": {"name": "r²SCAN", "program": "dft", "known_error": "On alloys and other crystals with few anions or none in our tests, it missed measured formation enthalpies by 0.05 eV per atom and volumes by 1.5% on average. Its competing phases and elements may have used any of our builds. Put on one zero, their energies agreed within 0.13 meV per atom in nine of ten, but about one magnetic run in fifty ended in another state."}, "notes": ["A learned potential took the relaxation's first steps, and DFT finished it. No distortion of lower symmetry was looked for, except any that an order of spins or orbitals brings, so the crystal may be unstable against one.", "The values with spin–orbit coupling rest on a further run, with no atom moved. All the others leave it out.", "The hull is built from a list of measured and predicted phases of these elements, in the same method. Most of those were relaxed by a learned potential and then loosely by DFT, which in a few left the potential's cell as it was.", "In our tests the cohesive energies of 22 transition metals missed by 0.4 eV per atom on average, and a compound carries its elements' errors in proportion.", "The states at the Fermi level are averaged over about 0.1 eV.", "A label such as Mg1 counts that element's sites, in the structure's order.", "The formation energy is relative to hcp Mg, hcp Hf and fcc Pd (ferromagnetic in r²SCAN, unlike the real metal; the moments lower that metal by about 10 meV per Pd atom).", "Our list of phases has no other structure of this formula, so none was compared."], "structure": {"cell": {"a": 3.194, "c": 16.013}, "sites": [["Mg", "2g", 0, 0, 0.2082], ["Mg", "2g", 0, 0, 0.4027], ["Hf", "1a", 0, 0, 0], ["Pd", "1d", 0.5, 0.5, 0.5], ["Pd", "2h", 0.5, 0.5, 0.1039], ["Pd", "2h", 0.5, 0.5, 0.3054]], "relaxed_in": "r²SCAN", "before_relaxation": {"source": "a calculated one from the Alexandria database", "space_group": "P4/mmm", "cell": {"a": 3.181, "c": 16.446}, "sites": [["Mg", "2g", 0, 0, 0.2099], ["Mg", "2g", 0, 0, 0.4036], ["Hf", "1a", 0, 0, 0], ["Pd", "1d", 0.5, 0.5, 0.5], ["Pd", "2h", 0.5, 0.5, 0.1057], ["Pd", "2h", 0.5, 0.5, 0.3068]]}}, "values": {"formation_energy_eV_per_atom": -0.706, "energy_above_hull_meV_per_atom": 15, "cohesive_energy_eV_per_atom": 4.08, "band_gap_eV": 0.0, "states_at_fermi_level_per_eV_per_atom": 0.45, "unenhanced_sommerfeld_coefficient_mJ_per_K2_per_mol_of_atoms": 1.07, "density_g_per_cm3": 8.21, "volume_Å3_per_atom": 16.34, "magnetic_order": "none", "formation_energy_with_spin_orbit_eV_per_atom": -0.703, "band_gap_with_spin_orbit_eV": 0.0, "states_at_fermi_level_with_spin_orbit_per_eV_per_atom": 0.45, "dimensions_of_bonding": 3, "is_polar": false, "nearest_neighbours_Å": {"Mg–Pd": 2.74, "Hf–Pd": 2.8}, "neighbours": {"Mg1": "8 Pd (4 at 2.74 and 4 at 2.81 Å) and 5 Mg (1 at 3.11 and 4 at 3.19 Å)", "Mg2": "8 Pd at 2.74 Å and 6 Mg (1 at 3.11, 1 at 3.12 and 4 at 3.19 Å)", "Hf": "8 Pd at 2.80 Å and 4 Hf at 3.19 Å", "Pd1": "8 Mg at 2.74 Å and 6 Pd (2 at 3.12 and 4 at 3.19 Å)", "Pd2": "4 Hf at 2.80 Å, 4 Mg at 2.81 Å and 5 Pd (4 at 3.19 and 1 at 3.23 Å)", "Pd3": "8 Mg at 2.74 Å and 6 Pd (1 at 3.12, 4 at 3.19 and 1 at 3.23 Å)"}, "shortest_distances_of_other_pairs_Å": {"Mg–Hf": 3.33}, "lowest_mixture_of_other_formulas": [{"formula": "Mg5HfPd6", "space_group": "Immm", "share_of_atoms": 0.8, "formation_energy_eV_per_atom": -0.721, "structure_is_from": "Alexandria"}, {"formula": "Mg2HfPd3", "space_group": "Cmmm", "share_of_atoms": 0.2, "formation_energy_eV_per_atom": -0.72, "structure_is_by_analogy": true}], "energy_above_that_mixture_meV_per_atom": 15}, "notes_on_the_results": {"notes": ["The relaxed crystal is itself among the listed phases, one from Alexandria.", "No lower state came from starting with parallel spins."]}, "run_times": {"relaxation_and_ground_state": ["The learned potential PET-MAD, first guess at the structure, which DFT may not use (10 atoms): 14 s on 4 vCPUs (AMD EPYC).", "r²SCAN single point, 5 runs (10 atoms): from 11 s (50 k-points, spin-polarised) to 30 s (256 k-points, spin-polarised, light settings) on 4 vCPUs (AMD EPYC), summing to 93 s.", "r²SCAN relaxation, 2 runs (10 atoms): 10 s (256 k-points, 5 steps) and 16 s (512 k-points, 6 steps) on 16 vCPUs (AMD EPYC).", "r²SCAN single point with band energies (10 atoms, 288 k-points, bands at 162 k-points): 13 s on 16 vCPUs (AMD EPYC).", "r²SCAN single point with density of states (10 atoms, 162 k-points, 1,296-point k-mesh for the density of states): 25 s on 4 vCPUs (AMD EPYC).", "r²SCAN+SOC single point with density of states (10 atoms, 162 k-points, 1,296-point k-mesh for the density of states): 28 s on 16 vCPUs (AMD EPYC).", "Together these used 27 vCPU-minutes."]}}